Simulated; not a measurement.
{"material": "amorphous SiO₂/largely crystalline HfO₂ with an oxide layer of 50% Li and 50% Nb", "family": "dipole layers between amorphous silica and largely crystalline hafnia", "design": {"dopant": "Li", "codopant": "Nb", "share": 50}, "added_cations_1e14_per_cm2": {"Li": 3.63, "Nb": 3.63}, "method": "Learned potentials made this structure. NEP89 quenched the two films, and PET-MAD relaxed them, and then, with every mass set to 25 u, melted the middle of the stack at 5000 K, held it at 3200 K for 4.5 ps, cooled it to 1400 K in 9 ps and then to 100 K, and relaxed it. r²SCAN at 500 eV (PAW, Γ point, dipole correction) then relaxed it for up to 12 steps, towards 0.12 eV/Å. Atoms tagged 0 stayed where the potentials put them, and those tagged 2 moved as one body. The undoped stacks' and crystalline oxides' values were calculated beforehand in the DFT code, with the same PAW files. A threshold shift is the vacuum step of a blank, which is the same stack with a layer of HfO₂, less this stack's.", "check_against_measurements": "This method missed its check: for six elements, differences between mean shifts were 0.32 V off, where 0.25 was allowed and predicting no change gives 0.44. That supports a large change's direction, and not its size. The other quantities are unchecked. No measured shift was compared for Li. No measured shift was compared for Nb.", "limits": "There is no silicon channel, gate metal or fixed charge, and the layer was put at the interface by hand. The potentials have no explicit long-range electrostatics. PET-MAD's energies favour large dipoles more than r²SCAN's do, so it probably exaggerates differences between layers. The slab's free faces can set its gap. The melt's height is fixed by an assumed volume for each oxide, which the added thickness mostly repeats.", "note": "This is one small glass. Its step scatters from glass to glass by 0.6 to 1.2 V, depending on the layer, so only the mean of many is a prediction. A state's shares are as the DFT code divides it among the atoms, and another division would give other shares.", "zero_of_the_shifts": "The blank only adds HfO₂ to HfO₂, which should shift nothing, yet its vacuum step lies 0.26 ± 0.05 V from that of the stack with no layer, for an unknown cause. So the zero of these shifts is unsure by about that much, and those from the blank were mostly more negative than the measured ones.", "threshold_shift_of_all_cells_V": {"mean": -0.575, "standard_error": 0.079, "cells": 125, "mean_from_the_stack_with_no_layer": -0.315}, "r2SCAN": {"vacuum_step_hafnia_less_silica_eV": -0.908, "slab_gap_eV": 3.331, "highest_filled_state_shares": {"O": 0.94, "Si": 0.03, "Hf": 0.03, "Nb": 0.0, "Li": 0.01}, "lowest_empty_state_shares": {"O": 0.33, "Si": 0.0, "Hf": 0.06, "Nb": 0.6, "Li": 0.01}, "threshold_shift_V": -1.091, "largest_force_left_eV_per_angstrom": 0.039, "dopants": {"Li": {"effective_coordination_number": 2.91, "oxygen_bond_angstrom": 1.979, "share_of_its_oxygens_on_Si": 0.09, "share_of_its_oxygens_on_Hf": 0.73}, "Nb": {"effective_coordination_number": 4.53, "oxygen_bond_angstrom": 1.927, "share_of_its_oxygens_on_Si": 0.06, "share_of_its_oxygens_on_Hf": 0.71}}, "Si_O_Si_bridges": 47, "oxygens_on_one_Si": 2, "O_O_bonds": 0}, "HSE06_on_that_structure": {"vacuum_step_hafnia_less_silica_eV": -0.977, "slab_gap_eV": 4.421}, "structure_from_the_learned_potentials": {"cell_angstrom": [10.5, 10.5, 28.0], "elements": "O O O O Si O O Si O O O Si O O Si O O Si O O O O O O O O O O Si O Si O Si O O Si O Si O O O O Si O Si O O Si O O Si Si Si O O Si O O O O O Si Si O Si Si O Si Si Si O O O O O O O O O O O Hf Hf O Hf Hf O O O O O O O O O O O O O Hf O Hf O Hf O O O Hf O O O O Hf O O O O O Hf O Hf O Hf Hf Hf Hf Hf Hf Hf Hf O O O Hf Hf O O Hf O O O Hf O Hf Nb O O O O O Li O Li O O O Li O O Li Nb Nb O Nb", "tags": "10111101010011110011001101001001100010001001010101010111000000010100100111211111222121211122212122222212121112221111221211211111212212222222111211111111111111111111", "positions_angstrom": [[1.185, 1.813, 9.75], [8.316, 8.392, 5.182], [4.96, 3.841, 11.442], [1.289, 0.376, 11.989], [1.351, 1.857, 11.372], [8.636, 4.65, 11.951], [6.318, 6.711, 5.004], [4.367, 2.371, 11.294], [1.421, 1.264, 5.257], [6.447, 0.49, 9.91], [6.534, 1.057, 5.682], [5.37, 5.598, 5.695], [4.049, 9.655, 9.95], [4.326, 5.194, 9.358], [8.4, 8.853, 11.237], [0.076, 2.759, 11.86], [9.181, 1.003, 5.324], [1.27, 0.757, 8.554], [7.554, 10.026, 12.016], [8.034, 2.072, 11.435], [0.269, 9.429, 5.458], [5.67, 9.144, 5.49], [8.11, 7.382, 11.9], [3.107, 7.47, 8.814], [2.613, 5.385, 7.298], [6.641, 5.611, 10.532], [7.86, 4.992, 7.86], [8.038, 2.604, 7.04], [5.045, 5.365, 10.829], [3.978, 0.631, 5.458], [2.709, 4.539, 5.914], [9.136, 6.145, 9.839], [2.705, 8.755, 9.739], [3.137, 3.019, 6.211], [5.168, 0.045, 7.756], [8.206, 8.943, 8.082], [1.505, 9.732, 9.163], [0.126, 0.5, 5.841], [1.202, 4.577, 5.322], [2.591, 0.856, 7.628], [2.819, 2.388, 11.864], [9.595, 8.329, 7.504], [6.825, 8.054, 5.765], [4.442, 6.451, 11.763], [2.78, 1.459, 6.126], [4.256, 1.768, 9.775], [8.992, 4.563, 5.52], [8.09, 5.963, 11.09], [10.44, 6.802, 5.53], [5.478, 1.417, 12.096], [10.389, 5.257, 6.003], [0.894, 9.314, 12.018], [3.793, 6.082, 8.139], [9.972, 9.149, 11.3], [9.347, 3.601, 9.641], [6.89, 0.906, 11.41], [3.939, 5.173, 5.026], [8.042, 10.459, 7.517], [7.034, 8.044, 7.394], [0.086, 0.824, 7.453], [4.993, 6.322, 7.096], [9.786, 8.22, 5.888], [7.77, 4.099, 6.51], [8.048, 8.841, 9.666], [9.235, 4.966, 8.729], [4.943, 0.354, 9.307], [6.305, 4.276, 5.852], [5.329, 0.082, 6.133], [9.142, 3.252, 11.223], [7.97, 1.132, 6.405], [10.423, 5.112, 7.637], [2.061, 8.4, 11.259], [6.564, 4.934, 14.417], [7.388, 6.954, 18.965], [5.928, 7.05, 22.942], [10.09, 7.07, 19.303], [4.788, 3.622, 19.303], [7.291, 3.576, 19.035], [1.809, 7.622, 15.422], [4.855, 0.006, 19.411], [8.69, 1.799, 21.18], [1.97, 8.796, 22.569], [4.556, 0.047, 21.469], [1.262, 0.672, 15.038], [9.804, 3.549, 21.469], [8.862, 7.082, 17.581], [5.968, 5.294, 20.986], [4.065, 3.292, 15.413], [7.626, 8.809, 17.282], [4.738, 7.017, 15.267], [8.37, 7.045, 22.995], [3.118, 0.047, 22.993], [3.441, 5.297, 21.181], [2.115, 0.066, 19.271], [0.677, 7.049, 22.941], [2.124, 7.109, 18.8], [5.928, 3.546, 22.944], [0.72, 8.795, 20.984], [3.118, 3.546, 22.996], [1.97, 5.296, 22.568], [8.369, 0.046, 22.993], [7.222, 8.796, 22.57], [2.123, 3.598, 19.088], [1.97, 1.794, 22.569], [7.862, 5.212, 17.091], [0.718, 5.297, 20.982], [10.062, 0.01, 19.31], [1.318, 5.709, 15.389], [4.945, 7.006, 19.335], [3.441, 1.798, 21.18], [8.692, 8.796, 21.18], [8.69, 5.298, 21.179], [1.06, 8.757, 18.897], [7.325, 10.457, 19.146], [10.261, 8.753, 17.288], [2.163, 9.444, 16.969], [8.369, 3.548, 22.996], [5.968, 1.789, 20.987], [6.11, 5.332, 18.842], [0.718, 1.788, 20.985], [3.61, 3.442, 17.6], [4.892, 1.723, 17.481], [7.221, 1.795, 22.571], [6.16, 8.686, 18.867], [3.559, 0.206, 17.888], [1.116, 5.405, 18.795], [0.984, 1.856, 18.886], [8.778, 3.364, 17.647], [4.555, 3.548, 21.473], [6.279, 1.742, 18.921], [3.118, 7.046, 22.994], [5.969, 8.794, 20.986], [10.156, 1.727, 17.371], [9.806, 0.048, 21.467], [7.221, 5.296, 22.571], [3.441, 8.797, 21.179], [0.678, 3.549, 22.938], [4.556, 7.049, 21.47], [5.928, 0.048, 22.942], [0.677, 0.047, 22.941], [10.084, 3.595, 19.223], [8.808, 10.499, 17.702], [10.179, 5.347, 14.276], [9.806, 7.047, 21.467], [8.42, 5.188, 15.033], [8.548, 7.035, 15.483], [2.978, 5.391, 14.253], [7.661, 1.685, 17.373], [0.69, 8.889, 13.565], [10.433, 5.666, 17.099], [7.922, 8.813, 15.305], [9.34, 10.226, 15.519], [3.05, 1.357, 14.805], [5.068, 4.991, 17.038], [2.39, 1.792, 17.335], [3.804, 9.772, 14.754], [3.028, 6.857, 12.642], [2.31, 4.918, 16.948], [8.956, 3.453, 15.587], [10.071, 1.718, 15.404], [0.621, 9.554, 15.397], [4.732, 4.987, 15.093], [4.749, 9.03, 17.322], [3.643, 8.398, 15.843]]}, "structure_after_r2SCAN": {"cell_angstrom": [10.5, 10.5, 28.0], "elements": "O O O O Si O O Si O O O Si O O Si O O Si O O O O O O O O O O Si O Si O Si O O Si O Si O O O O Si O Si O O Si O O Si Si Si O O Si O O O O O Si Si O Si Si O Si Si Si O O O O O O O O O O O Hf Hf O Hf Hf O O O O O O O O O O O O O Hf O Hf O Hf O O O Hf O O O O Hf O O O O O Hf O Hf O Hf Hf Hf Hf Hf Hf Hf Hf O O O Hf Hf O O Hf O O O Hf O Hf Nb O O O O O Li O Li O O O Li O O Li Nb Nb O Nb", "tags": "10111101010011110011001101001001100010001001010101010111000000010100100111211111222121211122212122222212121112221111221211211111212212222222111211111111111111111111", "positions_angstrom": [[1.206, 1.848, 9.717], [8.316, 8.392, 5.182], [4.946, 3.876, 11.448], [1.312, 0.344, 11.847], [1.378, 1.856, 11.339], [8.717, 4.666, 11.962], [6.318, 6.711, 5.004], [4.391, 2.393, 11.282], [1.421, 1.264, 5.257], [6.46, 0.497, 9.911], [6.534, 1.057, 5.682], [5.37, 5.598, 5.695], [4.048, 9.68, 9.932], [4.342, 5.187, 9.342], [8.398, 8.846, 11.213], [0.103, 2.741, 11.855], [9.181, 1.003, 5.324], [1.27, 0.757, 8.554], [7.588, 10.039, 12.007], [8.052, 2.09, 11.424], [0.269, 9.429, 5.458], [5.67, 9.144, 5.49], [8.108, 7.374, 11.877], [3.128, 7.484, 8.771], [2.613, 5.385, 7.298], [6.721, 5.511, 10.484], [7.86, 4.992, 7.86], [8.038, 2.604, 7.04], [5.113, 5.372, 10.781], [3.978, 0.631, 5.458], [2.709, 4.539, 5.914], [9.172, 6.154, 9.828], [2.724, 8.762, 9.693], [3.137, 3.019, 6.211], [5.168, 0.045, 7.756], [8.206, 8.943, 8.082], [1.507, 9.731, 9.137], [0.126, 0.5, 5.841], [1.202, 4.577, 5.322], [2.591, 0.856, 7.628], [2.841, 2.377, 11.85], [9.595, 8.329, 7.504], [6.825, 8.054, 5.765], [4.608, 6.544, 11.662], [2.78, 1.459, 6.126], [4.29, 1.798, 9.761], [8.992, 4.563, 5.52], [8.131, 5.952, 11.078], [10.44, 6.802, 5.53], [5.505, 1.446, 12.085], [10.389, 5.257, 6.003], [0.908, 9.29, 11.902], [3.793, 6.082, 8.139], [9.975, 9.121, 11.208], [9.354, 3.606, 9.642], [6.913, 0.919, 11.405], [3.939, 5.173, 5.026], [8.042, 10.459, 7.517], [7.034, 8.044, 7.394], [0.086, 0.824, 7.453], [4.993, 6.322, 7.096], [9.786, 8.22, 5.888], [7.77, 4.099, 6.51], [8.005, 8.83, 9.656], [9.235, 4.966, 8.729], [4.957, 0.371, 9.304], [6.305, 4.276, 5.852], [5.329, 0.082, 6.133], [9.174, 3.254, 11.223], [7.97, 1.132, 6.405], [10.423, 5.112, 7.637], [2.08, 8.364, 11.184], [6.87, 5.136, 14.14], [7.772, 7.135, 18.7], [6.348, 7.238, 22.646], [10.485, 7.253, 19.012], [5.193, 3.811, 19.001], [7.696, 3.775, 18.755], [2.167, 7.79, 15.151], [5.254, 0.191, 19.108], [9.111, 1.986, 20.883], [2.391, 8.983, 22.272], [4.977, 0.235, 21.173], [1.568, 0.8, 14.735], [10.224, 3.736, 21.173], [9.22, 7.254, 17.313], [6.389, 5.481, 20.69], [4.404, 3.454, 15.12], [7.99, 8.991, 17.021], [4.994, 7.172, 14.929], [8.79, 7.232, 22.698], [3.538, 0.234, 22.696], [3.862, 5.485, 20.884], [2.52, 0.254, 18.991], [1.097, 7.236, 22.644], [2.504, 7.28, 18.485], [6.348, 3.734, 22.648], [1.14, 8.982, 20.687], [3.538, 3.734, 22.7], [2.39, 5.484, 22.272], [8.789, 0.234, 22.696], [7.643, 8.983, 22.273], [2.53, 3.763, 18.815], [2.391, 1.982, 22.272], [8.188, 5.402, 16.803], [1.139, 5.485, 20.686], [10.471, 0.199, 19.01], [1.632, 5.883, 15.133], [5.334, 7.192, 19.031], [3.861, 1.986, 20.884], [9.113, 8.984, 20.883], [9.11, 5.485, 20.882], [1.456, 8.932, 18.607], [7.713, 10.66, 18.867], [10.622, 8.918, 17.017], [2.511, 9.625, 16.701], [8.789, 3.736, 22.7], [6.389, 1.976, 20.69], [6.493, 5.517, 18.532], [1.138, 1.975, 20.688], [3.983, 3.626, 17.313], [5.266, 1.91, 17.192], [7.641, 1.982, 22.274], [6.535, 8.876, 18.573], [3.942, 0.388, 17.601], [1.498, 5.568, 18.509], [1.374, 2.033, 18.586], [9.165, 3.578, 17.362], [4.976, 3.735, 21.176], [6.664, 1.948, 18.621], [3.538, 7.234, 22.698], [6.389, 8.982, 20.69], [10.53, 1.927, 17.078], [10.227, 0.235, 21.171], [7.641, 5.484, 22.274], [3.861, 8.984, 20.883], [1.098, 3.736, 22.642], [4.976, 7.236, 21.173], [6.348, 0.235, 22.646], [1.097, 0.234, 22.644], [10.489, 3.787, 18.933], [9.172, 10.704, 17.437], [10.51, 5.542, 13.988], [10.227, 7.235, 21.171], [8.744, 5.379, 14.74], [8.893, 7.218, 15.215], [3.234, 5.498, 13.989], [8.041, 1.894, 17.091], [0.734, 8.887, 13.444], [10.753, 5.798, 16.835], [8.258, 8.997, 15.081], [9.644, 10.423, 15.298], [3.373, 1.586, 14.604], [5.408, 5.185, 16.733], [2.765, 1.968, 17.028], [4.113, 9.982, 14.489], [3.164, 6.898, 12.538], [2.642, 5.075, 16.679], [9.281, 3.649, 15.291], [10.356, 1.88, 15.108], [0.921, 9.707, 15.186], [5.046, 5.159, 14.795], [5.113, 9.206, 17.029], [3.986, 8.592, 15.558]]}, "run_times": ["melt and quench of 2 cells with the learned potential PET-MAD, 64 runs (164 atoms): 2,127 to 5,883 s each on 4 vCPUs (AMD EPYC, Intel Xeon).", "r²SCAN relaxation, 125 runs (164 atoms): 100 to 627 s each on 16 vCPUs (AMD EPYC, Intel Xeon).", "HSE06 single point, 4 runs (164 atoms): 667 to 823 s each on 16 vCPUs (AMD EPYC, Intel Xeon)."]}